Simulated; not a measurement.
{"formula": "BiMgGa2O6", "space_group": "C2/c", "property": "effective masses", "method": {"name": "r²SCAN without spin–orbit coupling or phonons, as the bare bands' conductivity masses, averaged over each edge's carriers at 300 K", "program": "The DFT code and BoltzTraP2 26.3.1", "known_error": "We have no test on magnets or on bands as narrow as its holes', whose masses depend strongly on the functional, and whose real carriers often hop as small polarons."}, "notes": ["A carrier's mass is the harmonic mean over directions.", "The distance to the next band is the least at one k-point, among the states within 0.1 eV of the edge.", "The moments are held in their order, which a real crystal may have lost at 300 K. Another order, even of nearly the same energy, can halve or double a heavy mass.", "The remaining notes are on the crystal's structure and ground state.", "r²SCAN can choose the wrong magnetic order, or give one to a crystal that really has none."], "caution": "Some of these results are doubtful; see the notes after them.", "structure": {"cell": {"a": 9.821, "b": 9.445, "c": 5.472, "beta": 99.78}, "sites": [["Bi", "4e", 0, 0.1087, 0.25], ["Mg", "4e", 0, 0.7083, 0.25], ["Ga", "8f", 0.1871, 0.4152, 0.3042], ["O", "8f", 0.1122, 0.2688, 0.1029], ["O", "8f", 0.1187, 0.1012, 0.6383], ["O", "8f", 0.1396, 0.4241, 0.6166]], "relaxed_in": "r²SCAN", "starting_structure": "a calculated one from the Alexandria database"}, "values": {"electron_mass_mₑ": 1.3, "electron_masses_by_direction_mₑ": {"along b": 0.84, "at 15° from [101]": 1.4, "at 17° from [10−1]": 2.1}, "electron_density_of_states_mass_mₑ": 1.1, "effective_density_of_conduction_states_at_300_K_per_cm3": 3e+19, "distance_to_the_next_conduction_band_of_its_spin_eV": 0.31, "hole_mass_mₑ": 7.0, "hole_masses_by_direction_mₑ": {"along b": 3.6, "at 3° from the normal to the ab plane": 11, "at 3° from a": 16}, "hole_density_of_states_mass_mₑ": 6.8, "effective_density_of_valence_states_at_300_K_per_cm3": 4.5e+20, "distance_to_the_next_valence_band_of_its_spin_eV": 0.0}, "ground_state": {"method": "r²SCAN", "program": "dft", "energy_above_hull_meV_per_atom": 118, "magnetic_order": "antiferromagnetic"}, "notes_on_the_results": {"notes": ["The gap of these bands, 0.17 eV, is well under HSE06's, 0.81, so their edges may be other states than the real ones, or have other shapes.", "The magnetic cell is twice as large as the crystal's primitive cell. That folds the bands, so the next band can be the same one, brought from another wavevector.", "The remaining notes are on the crystal's structure and ground state.", "The ground state's band edges weren't searched for again with spin–orbit coupling, so its gap with that may be too wide.", "In r²SCAN, a gap as narrow as this crystal's is often half the real one, or less.", "By the formula's charges, its Bi has a partly filled s shell, so in the real crystal those ions may split into two valences, and have no moments. In our tests the lowest forms of BaBiO₃, SrBiO₃ and BiO₂ had two Bi sites and no moments."]}, "run_times": {"this_property": ["r²SCAN single point with band energies, 5 runs (40 atoms, 192 k-points, spin-polarised): from 60 s (bands at 38 k-points) to 5.1 min (bands at 320 k-points) on 16 vCPUs (AMD EPYC), summing to 14 min.", "BoltzTraP2, band interpolation and Boltzmann transport (40 atoms, 8 bands, 510 irreducible k-points): 4 s on 4 vCPUs (Intel Xeon).", "Together these used 3.8 vCPU-hours."]}}